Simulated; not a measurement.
{"formula": "MnCu4Au", "space_group": "F-43m", "property": "altermagnetism and spin splitting", "method": {"name": "r²SCAN", "program": "dft", "known_error": "Its classing of a given order agreed with a second analysis for all 137 antiferromagnets in our tests, so it is as sure as the calculated order and structure."}, "notes": ["The values leave out spin–orbit coupling.", "The remaining notes are on the crystal's structure and ground state.", "r²SCAN can give a metal moments that are too large, or that the real one lacks, and can choose the wrong order."], "caution": "The crystal's structure or ground state is in some doubt; see the notes after the results.", "structure": {"cell": {"a": 6.818}, "sites": [["Mn", "4a", 0, 0, 0], ["Cu", "16e", 0.6251, 0.6251, 0.6251], ["Au", "4c", 0.25, 0.25, 0.25]], "relaxed_in": "r²SCAN", "starting_structure": "a calculated one from the Alexandria database"}, "values": {"is_altermagnet": false, "largest_spin_moment_within_a_sphere_μB": 4.24}, "ground_state": {"method": "r²SCAN", "program": "dft", "energy_above_hull_meV_per_atom": 58, "magnetic_order": "antiferromagnetic"}, "notes_on_the_results": {"notes": ["In the calculated order, spins are opposed in 1/3 of the Mn–Mn pairs at 4.82 Å. The real crystal's pattern can be another.", "It isn't an altermagnet, since a translation takes one spin's atoms to the other's, which makes the two spins' bands the same at every k-point. None of the orders that were searched is one.", "The remaining notes are on the crystal's structure and ground state.", "In its magnetic order, a distortion strains the crystal by up to 0.2% and shifts atoms by up to 0.03 Å, which is averaged out in the structure that is given."]}}